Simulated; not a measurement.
{"formula": "C21H17AsO", "space_group": "P2_1", "property": "spin–orbit splittings at the band edges", "method": {"name": "r²SCAN with spin–orbit coupling", "program": "dft", "known_error": "In our tests on 11 semiconductors with no atom heavier than tellurium, r²SCAN's split-off energies were typically 5% under the measured ones (in Carrier and Wei, arXiv:cond-mat/0403409), while its gaps are usually too narrow, and its spin splittings have had only one test against measurement (Sakano et al., arXiv:1205.3005)."}, "notes": ["The bands, and so the gap, were made self-consistent with spin–orbit coupling, with no atom moved.", "Coordinates of k are in the reciprocal axes of the conventional cell.", "The remaining notes are on the crystal's structure and ground state.", "In a crystal of molecules, the gap in r²SCAN+rVV10 was typically 35 to 45% narrower than by G₀W₀ in our tests."], "structure": {"cell": {"a": 11.534, "b": 6.022, "c": 12.568, "beta": 115.12}, "sites": [["C", "2a", 0.0017, -0.0068, 0.2779], ["C", "2a", 0.0125, 0.3573, 0.3616], ["C", "2a", 0.0596, 0.201, 0.3082], ["C", "2a", 0.0925, 0.8067, 0.6155], ["C", "2a", 0.1035, 0.4428, 0.6999], ["C", "2a", 0.1267, 0.1794, 0.0312], ["C", "2a", 0.1302, 0.0422, 0.943], ["C", "2a", 0.1504, 0.5996, 0.6466], ["C", "2a", 0.1908, 0.1137, 0.1476], ["C", "2a", 0.1992, 0.8441, 0.9712], ["C", "2a", 0.2611, 0.9133, 0.1772], ["C", "2a", 0.265, 0.779, 0.0878], ["C", "2a", 0.3118, 0.0175, 0.3757], ["C", "2a", 0.3244, 0.8658, 0.3017], ["C", "2a", 0.3453, 0.1779, 0.5692], ["C", "2a", 0.3579, 1, 0.5023], ["C", "2a", 0.3824, 0.1589, 0.6887], ["C", "2a", 0.4134, 0.8041, 0.5628], ["C", "2a", 0.434, 0.9598, 0.7463], ["C", "2a", 0.4521, 0.7832, 0.683], ["C", "2a", 0.4934, 0.2472, 0.0782], ["H", "2a", 0.0401, 0.8712, 0.2378], ["H", "2a", 0.0582, 0.5188, 0.3863], ["H", "2a", 0.0737, 0.3345, 0.0082], ["H", "2a", 0.0787, 0.0887, 0.8516], ["H", "2a", 0.1283, 0.9278, 0.5728], ["H", "2a", 0.1485, 0.2807, 0.723], ["H", "2a", 0.2008, 0.7403, 0.9014], ["H", "2a", 0.2315, 0.5608, 0.6281], ["H", "2a", 0.3192, 0.6253, 0.1099], ["H", "2a", 0.3052, 0.3337, 0.5259], ["H", "2a", 0.3778, 0.7123, 0.3314], ["H", "2a", 0.3712, 0.2957, 0.7397], ["H", "2a", 0.4015, 0.1981, 0.0771], ["H", "2a", 0.4264, 0.6635, 0.5151], ["H", "2a", 0.4828, 0.2722, 0.989], ["H", "2a", 0.4354, 0.6168, 0.8803], ["H", "2a", 0.5051, 0.129, 0.2742], ["As", "2a", 0.2147, 0.2766, 0.2885], ["O", "2a", 0.4629, 0.9531, 0.8624]], "relaxed_in": "r²SCAN+rVV10", "starting_structure": "a measured one from the Crystallography Open Database"}, "values": {"r²SCAN_gap_without_the_coupling_eV": 2.61, "r²SCAN_gap_with_the_coupling_eV": 2.61, "valence_top_at": "near k = (0.21, 0, −0.38)", "conduction_bottom_at": "near k = (0.31, 0.48, −0.15)", "valence_spin_splitting_meV": 0, "conduction_spin_splitting_meV": 0}, "ground_state": {"method": "r²SCAN+rVV10", "program": "dft", "energy_above_hull_meV_per_atom": 202, "magnetic_order": "none"}, "notes_on_the_results": {"notes": ["Without the coupling, neither edge is a threefold level that lies clear of the other bands, so no split-off energy is given.", "Spins at the valence edge: the band's two branches lie within 1 meV of each other. The edge lies 0.159 Å⁻¹ from the zone-boundary point k = (0.5, 0, −0.5), where time reversal makes them meet, and 9.1 meV higher than the band there. That is more than the splitting, so the edge has been moved by something else, and no linear coefficient describes it.", "Spins at the conduction edge: the band's two branches lie within 1 meV of each other. At the zone-boundary point k = (0.5, 0.5, 0) the level is fourfold, or nearly, so no one linear coefficient describes it. In the directions that were tried, a step of 0.004 Å⁻¹ parts the two levels nearest the gap as an α of up to 0.06 eV Å would, which doesn't count.", "The remaining notes are on the crystal's structure and ground state.", "Its volume ends 8% smaller than in the measured structure from which it began. The calculation leaves out thermal and zero-point expansion."]}, "run_times": {"this_property": ["r²SCAN single point, 2 runs (80 atoms): 13 s (12 k-points) and 33 s (54 k-points) on 16 vCPUs (Intel Xeon).", "r²SCAN single point with band energies, 3 runs (80 atoms, 12 k-points): from 24 s (bands at 23 k-points) to 72 s (bands at 44 k-points) on 16 vCPUs (Intel Xeon), summing to 2.2 min.", "r²SCAN+SOC single point with band energies (80 atoms, 12 k-points, with a search for the band edges over many further k-points): 8.8 min on 16 vCPUs (Intel Xeon).", "Together these used 3.1 vCPU-hours."]}}